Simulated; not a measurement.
{"formula": "Sn4Sb3", "space_group": "R-3m", "property": "orbital make-up of the electronic states", "method": {"name": "r²SCAN+rVV10, with Löwdin's projections of the states", "program": "our DFT code", "known_error": "In our tests on 61 crystals, our DFT code and VASP agreed within 0.05 eV on a centre and 1 point on a share nine times in ten, but another choice of orbitals often changes a share by 10 to 60% of itself, and typically moves a centre by 0.1 eV, or by 0.3 for an early metal's d and 0.7 for a metal's p."}, "notes": ["Our DFT code projects the states on free atoms' orbitals, made orthogonal by Löwdin's method, and our own script averages over energy, so counts and shares are approximate.", "A shell's centre is the mean energy of the middle 80% of its filled states, over all its element's atoms, and its marks are the means around their 10% and 90% points. Its count includes its share of the bonds, so a formally empty shell has one too.", "Energies are from the Fermi level, and states are counted down to −17 eV. A shell may have gaps between its marks, so its centre is a mean and needn't be a level. Weight in a distant band can pull a mark far out, and the centre too.", "Densities of states are of both spins, and are converged to about 5%, except beside narrow peaks and in dips. Those at the Fermi level are averaged over about 0.1 eV, so beside a steep edge they take in its tail.", "The rest of the states lies in shells that aren't named, such as most elements' outer s, or in no orbital, as between the atoms.", "These states are calculated without spin–orbit coupling, which would split Sb 5p and Sn 5p."], "values": {"filled_shells": {"Sn 5s": {"electrons_per_atom": 1.6, "centre_eV": -6.75, "lower_mark_eV": -10.4, "upper_mark_eV": -1.8}, "Sn 5p": {"electrons_per_atom": 2.3, "centre_eV": -3.36, "lower_mark_eV": null, "upper_mark_eV": -0.8}, "Sb 5s": {"electrons_per_atom": 1.6, "centre_eV": -9.23, "lower_mark_eV": -11.2, "upper_mark_eV": -4.4}, "Sb 5p": {"electrons_per_atom": 3.4, "centre_eV": -2.94, "lower_mark_eV": -7.2, "upper_mark_eV": -0.7}}, "states_at_the_fermi_level_per_eV_per_atom": 0.31, "mean_states_per_eV_per_atom_in_ranges_from_the_fermi_level": {"−1.5 to 0 eV": 0.53, "−0.3 to 0 eV": 0.39, "0 to 0.3 eV": 0.28, "0 to 1.5 eV": 0.41}, "shares_at_the_fermi_level_percent": {"Sb 5p": 42, "Sn 5p": 36, "Sn 5s": 16, "Sb 5s": 3, "the rest": 3}, "states_at_the_fermi_level_per_eV_per_atom_of_its_element": {"Sn 5s": 0.086, "Sn 5p": 0.19, "Sb 5s": 0.022, "Sb 5p": 0.3}}, "structure": {"cell": {"a": 4.333, "c": 37.492}, "sites": [["Sn", "6c", 0, 0, 0.1394], ["Sn", "6c", 0, 0, 0.2875], ["Sb", "3a", 0, 0, 0], ["Sb", "6c", 0, 0, 0.4307]], "relaxed_in": "r²SCAN+rVV10", "starting_structure": "a calculated one from the Alexandria database"}, "ground_state": {"method": "r²SCAN+rVV10", "program": "our DFT code", "energy_above_hull_meV_per_atom": 6, "magnetic_order": "none"}, "notes_on_the_results": {"notes": ["Part of Sn 5p lies far down, among the s bands, which pull its lower mark down to −9.4 eV, so that isn't given as a value.", "Within 1.5 eV of the Fermi level the density of states, per eV and atom and averaged over about 0.1 eV, is highest (0.62) at −1.35 eV. Within 1.5 eV of the Fermi level it is lowest (0.28) at +0.20 eV."]}, "run_times": {"this_property": ["Our DFT code, r²SCAN+rVV10 single point with density of states (7 atoms, 10×10×10 k-mesh, 18×18×18 k-mesh for the density of states): 36 s on 16 vCPUs (AMD EPYC)."]}}